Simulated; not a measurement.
{"formula": "RbSnF3", "space_group": "Pmmn", "property": "orbital make-up of the electronic states", "method": {"name": "r²SCAN+rVV10, with Löwdin's projections of the states", "program": "our DFT code", "known_error": "In our tests on 61 crystals, our DFT code and VASP agreed within 0.05 eV on a centre and 1 point on a share nine times in ten, but another choice of orbitals often changes a share by 10 to 60% of itself, and typically moves a centre by 0.1 eV, or by 0.3 for an early metal's d and 0.7 for a metal's p."}, "notes": ["Our DFT code projects the states on free atoms' orbitals, made orthogonal by Löwdin's method, and our own script averages over energy, so counts and shares are approximate.", "A shell's centre is the mean energy of the middle 80% of its filled states, over all its element's atoms, and its marks are the means around their 10% and 90% points. Its count includes its share of the bonds, so a formally empty shell has one too.", "What a shell has below the lowest energy that is counted, as in the 2s bands of N, O and F, is left out, so its count can be short.", "Energies are from the valence-band top, and states are counted down to −12 eV, or −17 for Rb 4p and Sn 5s. A shell may have gaps between its marks, so its centre is a mean and needn't be a level. Weight in a distant band can pull a mark far out, and the centre too.", "The shares of the highest filled and the lowest empty state are means over any states that are degenerate with them. Those within 0.3 eV can differ, since a flatter band nearby can outweigh that state.", "The rest of the states lies in shells that aren't named, such as most elements' outer s, or in no orbital, as between the atoms. Most metals' empty p shells aren't projected on, so their neighbours' counts and shares take in part of that weight.", "These states are calculated without spin–orbit coupling, which would split Rb 4p and Sn 5p.", "The remaining notes are on the crystal's structure and ground state.", "The gap of a halide in r²SCAN+rVV10 is typically 25 to 35% too narrow, by our tests."], "caution": "The crystal's structure or ground state is in some doubt; see the notes after the results.", "values": {"filled_shells": {"Rb 4p": {"electrons_per_atom": 6.0, "centre_eV": -8.7, "lower_mark_eV": -8.8, "upper_mark_eV": -8.2}, "Sn 5s": {"electrons_per_atom": 1.6, "centre_eV": -3.12, "lower_mark_eV": -6.9, "upper_mark_eV": -0.1}, "Sn 5p": {"electrons_per_atom": 1.0, "centre_eV": -2.66, "lower_mark_eV": -4.9, "upper_mark_eV": -0.2}, "F 2p": {"electrons_per_atom": 5.7, "centre_eV": -3.39, "lower_mark_eV": -5.2, "upper_mark_eV": -2.4}}, "shares_within_0.3_eV_of_the_valence_band_top_percent": {"Sn 5s": 46, "F 2p": 29, "Sn 5p": 21, "the rest": 3}, "shares_within_0.3_eV_of_the_conduction_band_bottom_percent": {"Sn 5p": 77, "F 2p": 12, "Sn 5s": 1, "the rest": 10}, "shares_of_the_highest_filled_state_percent": {"Sn 5s": 48, "F 2p": 27, "Sn 5p": 23, "the rest": 3}, "shares_of_the_lowest_empty_state_percent": {"Sn 5p": 79, "F 2p": 11, "the rest": 10}}, "structure": {"origin_choice": 2, "cell": {"a": 4.34, "b": 6.101, "c": 7.818}, "sites": [["Rb", "2a", 0.25, 0.25, 0.124], ["Sn", "2a", 0.25, 0.25, 0.626], ["F", "2b", 0.25, 0.75, 0.302], ["F", "4e", 0.25, 0.0159, 0.8098]], "relaxed_in": "r²SCAN+rVV10", "starting_structure": "a calculated one from the Alexandria database"}, "ground_state": {"method": "r²SCAN+rVV10", "program": "our DFT code", "energy_above_hull_meV_per_atom": 17, "magnetic_order": "none"}, "notes_on_the_results": {"notes": ["The highest energy at which Rb 4p holds most of the states is −8.48 eV, and the next band begins 1.45 eV above that.", "The remaining notes are on the crystal's structure and ground state.", "The crystal's relaxation moved far from the starting structure.", "The crystal's relaxation began in space group P2_1/m with 10 atoms in the primitive cell, and ended within 0.03 Å of the higher symmetry of space group Pmmn.", "Another structure of this formula, a measured one (COD 1562485) in space group P2_1/c, lies 11 meV per atom below the crystal."]}, "run_times": {"this_property": ["Our DFT code, r²SCAN+rVV10 single point with density of states (10 atoms, 96 k-points, 819-point k-mesh for the density of states): 25 s on 16 vCPUs (Intel Xeon)."]}}